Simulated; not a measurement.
{"property": "how strain changes a point defect's energies", "host": "C11b MoSi2", "formula": "MoSi2", "defect": "Ga on a site of Si", "symbol": "Ga_Si", "method": "Plane-wave PAW DFT, in a supercell of 108 sites with 6×6×4 k-points, Methfessel–Paxton smearing of 0.2 eV and the defect's own symmetry, at 0 K and without vibrations, dispersion or spin–orbit coupling. It started on that site and was rattled and relaxed, and no other site was searched. PBEsol relaxed the atoms to 0.005 eV/Å without strain, and to 0.01 at each strain of the series. r²SCAN and RPBE each moved the atoms again, without strain. Each method has its own lattice and elastic constants, and its cutoff's middle is 390 eV in PBEsol, 450 eV in r²SCAN and 390 eV in RPBE. Each relaxed cell was searched for lower electronic states of that symmetry. A strained one starts from the unstrained structure and magnetic order, so another form may come lower under strain. Dipoles come from the stress less the perfect supercell's, averaged over the defect's own symmetry.", "known_error": "On about 4×4×4 k-points the main method (PBEsol, or RPBE in Fe, Co and Ni) missed 63 measured volumes of solutes and vacancies in elemental metals by just over 25% of their mean size on average, with every clear sign right, which narrowly fails a mark that was set beforehand. It was worst in iron and for both vacancies that were checked, whose contractions came out about twice the measured ones. No compound was checked. The series' departures from straight lines depend on the k-mesh, and are unsure.", "definitions": "Strain and stress are positive in tension. The conventional cell's a lies along x and its b in the plane of x and y, and tensors are listed as xx, yy, zz, yz, xz and xy. The elastic dipole is minus the formation energy's slope in the strain, with the atoms' chemical potentials fixed. The relaxation volume is that energy's slope in the pressure, where 1 Å³ is 6.24 meV/GPa. It's the crystal's change of volume at a fixed number of sites. An atom's listed neighbours are only its nearest, and may leave out bonds that are over about a tenth longer. Under biaxial strain the crystal is a film on the named plane with a free face, and under uniaxial stress a bar along the named direction with free sides, both by linear elasticity.", "notes": ["In this host the slopes under biaxial strain or uniaxial stress may depend on the k-mesh. In three of eight repeats on a finer k-mesh in non-cubic metals, a single defect's slope under biaxial strain or uniaxial stress moved by 12 to 17%, while its volume held."], "host_crystal": {"space_group": "I4/mmm", "a_b_c_Å": {"PBEsol": [3.19, 3.19, 7.82], "r²SCAN": [3.202, 3.202, 7.818], "RPBE": [3.231, 3.231, 7.904]}, "volume_per_atom_Å3": {"PBEsol": 13.27, "r²SCAN": 13.36, "RPBE": 13.75}, "bulk_modulus_GPa": {"PBEsol": 219, "r²SCAN": 218, "RPBE": 198}, "elastic_constants_in_PBEsol_GPa": {"C11": 416, "C12": 121, "C13": 95, "C33": 523, "C44": 206, "C66": 201}}, "structure_in_PBEsol": {"point_group_within_0.04_Å": "4mm", "in_words": "One Ga has 5 Si at 2.59 to 2.61 Å and 5 Mo at 2.64 to 2.65 Å, and lies on a site of Si, which in the perfect crystal has 10 neighbours at a mean 2.61 Å.", "nearest_atoms_Å": ["Ga 0.00 0.00 0.00", "Si 0.00 0.00 2.59", "Si 1.60 -1.60 -1.31", "Si -1.60 1.60 -1.31", "Si -1.60 -1.60 -1.31", "Si 1.60 1.60 -1.31", "Mo 0.00 0.00 -2.64", "Mo -1.62 1.62 1.34", "Mo 1.62 -1.62 1.34", "Mo 1.62 1.62 1.34", "Mo -1.62 -1.62 1.34"]}, "Bader_charges_and_volumes_in_PBEsol": "Ga +0.10 e and 12.1 Å³; the perfect host's Mo +0.04 e and 14.7 Å³; the perfect host's Si -0.02 e and 12.6 Å³", "elastic_dipole_eV": {"PBEsol": [1.1, 1.1, 7.3, 0.0, 0.0, 0.0], "r²SCAN": [1.0, 1.0, 8.0, 0.0, 0.0, 0.0], "RPBE": [1.4, 1.4, 7.8, 0.0, 0.0, 0.0]}, "relaxation_volume_Å3": {"PBEsol": 2.1, "r²SCAN": 2.2, "RPBE": 2.6}, "slopes_of_the_formation_energy": {"meV_per_%_of_biaxial_strain": {"(0 0 1)": {"PBEsol": 5, "r²SCAN": 9, "RPBE": -1}}, "meV_per_%_of_strain_under_uniaxial_stress": {"[1 0 0]": {"PBEsol": 2, "r²SCAN": 3, "RPBE": 0}}}, "agreement_of_the_methods": "Each of the defect's volumes and slopes has 3 methods. Of the 2 that aren't close to zero, they differ on the sign of 1 (the biaxial slope for the defect on (0 0 1)), and their range is a median 63% of the largest size.", "series_in_PBEsol": {"hydrostatic_pressure": {"volume_change_%": [-1.5, 0.0, 1.5], "pressure_GPa": [3.39, 0.0, -3.16], "defect": {"change_in_formation_energy_meV": [44, 0, -43], "mean_distance_from_Ga_to_its_5_nearest_Si_Å": [2.594, 2.607, 2.621]}}, "biaxial_strain_on_(0 0 1)": {"strain_%": [-2.0, -1.0, 0.0, 1.0, 2.0], "stress_GPa": [-10.84, -5.22, 0.0, 4.82, 9.27], "volume_change_per_unit_strain": 1.64, "defect": {"change_in_formation_energy_meV": [-4, -4, 0, 6, 13], "mean_distance_from_Ga_to_its_5_nearest_Si_Å": [2.583, 2.595, 2.607, 2.619, 2.632]}}, "uniaxial_stress_along_[1 0 0]": {"strain_%": [-1.0, 0.0, 1.0], "stress_GPa": [-3.78, 0.0, 3.65], "volume_change_per_unit_strain": 0.61, "defect": {"change_in_formation_energy_meV": [-5, 0, -1], "mean_distance_from_Ga_to_its_5_nearest_Si_Å": [2.603, 2.607, 2.612]}}}, "run_times": ["PBEsol relaxation, in the DFT code (108 atoms): 19 s on 32 vCPUs (AMD EPYC).", "PBEsol relaxation and search for lower states of the perfect supercell, in the DFT code (108 atoms): 67 s on 32 vCPUs (AMD EPYC).", "PBEsol relaxation and search for lower states, in the DFT code (108 atoms): 197 s on 32 vCPUs (AMD EPYC).", "PBEsol relaxations and searches for lower states under strain of the perfect supercell, in the DFT code, 3 runs (108 atoms): 133 to 243 s each on 32 vCPUs (AMD EPYC).", "PBEsol relaxations and searches for lower states under strain, in the DFT code, 3 runs (108 atoms): 340 to 938 s each on 32 vCPUs (AMD EPYC).", "r²SCAN relaxation and search for lower states of the perfect supercell, in the DFT code (108 atoms): 162 s on 32 vCPUs (AMD EPYC).", "r²SCAN relaxation and search for lower states, in the DFT code (108 atoms): 365 s on 32 vCPUs (AMD EPYC).", "RPBE relaxation and search for lower states of the perfect supercell, in the DFT code (108 atoms): 75 s on 32 vCPUs (AMD EPYC).", "RPBE relaxation and search for lower states, in the DFT code (108 atoms): 224 s on 32 vCPUs (AMD EPYC)."]}